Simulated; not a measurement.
{"material": "amorphous SiO₂/largely crystalline HfO₂ with an oxide layer of 75% Ba and 25% Sc", "family": "dipole layers between amorphous silica and largely crystalline hafnia", "design": {"dopant": "Ba", "codopant": "Sc", "share": 25}, "added_cations_1e14_per_cm2": {"Ba": 5.44, "Sc": 1.81}, "method": "Learned potentials made this structure. NEP89 quenched the two films, and PET-MAD relaxed them, and then, with every mass set to 25 u, melted the middle of the stack at 5000 K, held it at 3200 K for 4.5 ps, cooled it to 1400 K in 9 ps and then to 100 K, and relaxed it. r²SCAN at 500 eV (PAW, Γ point, dipole correction) then relaxed it for up to 12 steps, towards 0.12 eV/Å. Atoms tagged 0 stayed where the potentials put them, and those tagged 2 moved as one body. The undoped stacks' and crystalline oxides' values were calculated beforehand in the DFT code, with the same PAW files. A threshold shift is the vacuum step of a blank, which is the same stack with a layer of HfO₂, less this stack's.", "check_against_measurements": "This method missed its check: for six elements, differences between mean shifts were 0.32 V off, where 0.25 was allowed and predicting no change gives 0.44. That supports a large change's direction, and not its size. The other quantities are unchecked. No measured shift was compared for Ba. Measured with Sc alone, in other stacks: −0.05 V for a whole film of its oxide, with fixed charge taken out (Adachi et al., ECS Transactions 11(4), 157, 2007).", "limits": "There is no silicon channel, gate metal or fixed charge, and the layer was put at the interface by hand. The potentials have no explicit long-range electrostatics. PET-MAD's energies favour large dipoles more than r²SCAN's do, so it probably exaggerates differences between layers. The slab's free faces can set its gap. The melt's height is fixed by an assumed volume for each oxide, which the added thickness mostly repeats.", "note": "This is one small glass. Its step scatters from glass to glass by 0.6 to 1.2 V, depending on the layer, so only the mean of many is a prediction. A state's shares are as the DFT code divides it among the atoms, and another division would give other shares.", "zero_of_the_shifts": "The blank only adds HfO₂ to HfO₂, which should shift nothing, yet its vacuum step lies 0.26 ± 0.05 V from that of the stack with no layer, for an unknown cause. So the zero of these shifts is unsure by about that much, and those from the blank were mostly more negative than the measured ones.", "threshold_shift_of_all_cells_V": {"mean": -1.13, "standard_error": 0.088, "cells": 126, "mean_from_the_stack_with_no_layer": -0.873}, "r2SCAN": {"vacuum_step_hafnia_less_silica_eV": -0.742, "slab_gap_eV": 4.379, "highest_filled_state_shares": {"O": 0.95, "Si": 0.0, "Hf": 0.04, "Ba": 0.0, "Sc": 0.0}, "lowest_empty_state_shares": {"O": 0.4, "Si": 0.01, "Hf": 0.55, "Ba": 0.02, "Sc": 0.02}, "threshold_shift_V": -1.153, "largest_force_left_eV_per_angstrom": 0.077, "dopants": {"Ba": {"effective_coordination_number": 5.81, "oxygen_bond_angstrom": 2.714, "share_of_its_oxygens_on_Si": 0.55, "share_of_its_oxygens_on_Hf": 0.55}, "Sc": {"effective_coordination_number": 5.06, "oxygen_bond_angstrom": 2.067, "share_of_its_oxygens_on_Si": 0.36, "share_of_its_oxygens_on_Hf": 0.73}}, "Si_O_Si_bridges": 42, "oxygens_on_one_Si": 12, "O_O_bonds": 0}, "structure_from_the_learned_potentials": {"cell_angstrom": [10.5, 10.5, 29.0], "elements": "O O O O Si Si O Si Si Si Si O O Si O O O O Si O O O Si O O O Si Si O Si Si Si Si O O O O Si O O O Si O Si O O O O Si O O O O O O Si Si O Si O O O O O Si O O O O Si O O Hf O O O O O O O O O O O O O O Hf O Hf O Hf O O Hf O O O O O Hf Hf O Hf O O O O O Hf O Hf Hf Hf O Hf O Hf O Hf O O O O O O Hf Hf Hf O Hf O O O Hf Hf Hf O O O O Hf Hf O Ba O O Sc O Sc Ba O O O O Ba O Ba Ba O Ba", "tags": "11100110101111110100100100100100010101110111101110000011010011101010010111211112112221122211221212112121222222211222121212121112221211212112111211111111111111111", "positions_angstrom": [[1.295, 3.414, 10.46], [4.776, 0.21, 15.267], [2.819, 6.431, 12.877], [1.158, 9.436, 7.117], [10.282, 9.322, 7.924], [7.188, 6.214, 12.4], [6.827, 1.21, 10.005], [3.871, 9.848, 6.432], [3.186, 0.425, 14.709], [7.702, 5.45, 6.383], [4.118, 0.083, 9.235], [3.396, 0.253, 13.087], [1.402, 6.217, 10.648], [8.469, 8.911, 13.549], [5.967, 10.151, 11.973], [2.06, 9.907, 15.161], [6.388, 6.367, 6.184], [1.179, 0.952, 11.893], [8.786, 3.986, 8.776], [4.925, 8.612, 6.262], [10.17, 4.782, 9.079], [4.45, 1.598, 8.753], [5.206, 7.167, 6.945], [9.248, 1.014, 10.836], [5.641, 7.363, 8.51], [8.546, 9.056, 5.344], [2.412, 10.36, 11.839], [4.771, 2.083, 7.24], [7.656, 3.997, 5.649], [1.149, 4.872, 9.729], [1.164, 9.407, 5.506], [3.706, 4.853, 7.84], [9.131, 0.048, 5.746], [4.759, 5.009, 9.151], [3.899, 6.18, 6.904], [8.164, 3.426, 10.149], [9.299, 10.493, 7.376], [9.505, 4.476, 13.361], [7.892, 9.306, 10.262], [6.231, 5.335, 13.384], [9.624, 7.906, 7.463], [9.34, 9.88, 10.75], [3.891, 7.148, 10.503], [7.945, 1.994, 10.896], [5.405, 9.679, 9.498], [0.422, 7.996, 5.097], [3.196, 0.278, 10.504], [6.357, 6.227, 10.938], [5.204, 6.5, 9.805], [3.931, 3.467, 7.008], [6.352, 2.299, 7.108], [4.395, 0.877, 6.197], [0.125, 0.099, 5.04], [2.744, 9.601, 5.247], [9.262, 8.468, 14.85], [1.22, 2.637, 11.911], [9.46, 7.758, 5.827], [9.514, 9.285, 12.274], [7.792, 2.586, 6.454], [8.871, 6.288, 5.607], [8.592, 5.366, 12.291], [7.259, 2.198, 12.324], [7.472, 7.719, 12.954], [8.246, 1.367, 5.464], [6.543, 10.168, 10.495], [8.867, 2.793, 7.665], [2.587, 3.05, 12.61], [2.251, 5.004, 8.538], [7.91, 5.144, 7.989], [2.561, 7.104, 11.472], [3.472, 9.816, 8.019], [10.394, 9.449, 9.562], [1.943, 2.427, 18.766], [4.651, 7.728, 17.871], [1.586, 9.398, 23.957], [8.393, 7.35, 18.224], [0.411, 5.771, 20.17], [5.478, 2.616, 14.217], [5.831, 2.301, 20.108], [6.828, 5.9, 23.96], [3.352, 9.434, 20.17], [5.714, 5.998, 19.513], [1.9, 7.647, 22.14], [9.644, 9.403, 23.908], [9.64, 5.907, 23.915], [0.817, 4.032, 18.245], [3.384, 4.228, 18.404], [5.681, 0.65, 23.529], [4.431, 4.157, 21.947], [8.273, 5.903, 22.438], [5.918, 9.453, 19.779], [4.739, 7.87, 19.878], [4.431, 0.65, 21.942], [7.156, 4.152, 22.144], [7.417, 5.631, 18.408], [7.155, 0.651, 22.144], [0.546, 2.41, 20.251], [4.387, 5.91, 23.905], [6.941, 2.519, 16.334], [7.719, 10.275, 14.13], [5.685, 4.151, 23.532], [4.824, 1.993, 16.391], [7.155, 7.652, 22.147], [4.692, 4.069, 19.916], [1.904, 0.65, 22.14], [9.683, 0.651, 21.954], [9.642, 2.401, 23.909], [6.83, 9.402, 23.96], [1.901, 4.154, 22.134], [3.019, 9.399, 22.424], [4.388, 9.402, 23.897], [4.722, 0.622, 19.722], [7.237, 2.335, 18.51], [0.438, 0.649, 23.535], [9.682, 4.154, 21.955], [5.68, 7.651, 23.533], [0.825, 0.771, 18.356], [0.439, 4.15, 23.536], [8.411, 5.767, 20.279], [0.436, 7.648, 23.538], [0.777, 7.65, 18.551], [1.585, 5.896, 23.958], [9.133, 9.4, 20.183], [1.585, 2.403, 23.951], [5.945, 3.973, 18.279], [3.279, 2.429, 20.323], [6.552, 4.17, 15.05], [3.021, 5.901, 22.427], [8.271, 9.402, 22.436], [4.388, 2.402, 23.896], [9.91, 4.079, 19.849], [6.829, 2.401, 23.956], [8.639, 0.903, 18.044], [3.27, 6.045, 20.238], [8.273, 2.401, 22.435], [9.73, 7.481, 19.75], [3.02, 2.403, 22.422], [5.872, 0.895, 17.925], [8.588, 4.014, 18.23], [9.683, 7.648, 21.954], [2.713, 6.238, 16.774], [4.528, 5.672, 17.309], [9.803, 0.752, 19.712], [4.43, 7.65, 21.944], [6.994, 9.144, 17.039], [10.333, 3.164, 12.675], [8.498, 2.351, 20.249], [1.808, 5.841, 18.734], [2.928, 1.887, 15.387], [6.164, 0.818, 13.503], [2.37, 9.271, 17.591], [0.079, 5.363, 14.102], [8.495, 3.816, 14.475], [3.531, 1.297, 18.014], [6.518, 5.827, 16.5], [1.051, 7.658, 14.455], [2.081, 8.735, 11.763], [4.882, 3.523, 11.658], [9.418, 1.516, 15.571], [4.621, 4.114, 15.985], [2.362, 4.4, 14.701]]}, "structure_after_r2SCAN": {"cell_angstrom": [10.5, 10.5, 29.0], "elements": "O O O O Si Si O Si Si Si Si O O Si O O O O Si O O O Si O O O Si Si O Si Si Si Si O O O O Si O O O Si O Si O O O O Si O O O O O O Si Si O Si O O O O O Si O O O O Si O O Hf O O O O O O O O O O O O O O Hf O Hf O Hf O O Hf O O O O O Hf Hf O Hf O O O O O Hf O Hf Hf Hf O Hf O Hf O Hf O O O O O O Hf Hf Hf O Hf O O O Hf Hf Hf O O O O Hf Hf O Ba O O Sc O Sc Ba O O O O Ba O Ba Ba O Ba", "tags": "11100110101111110100100100100100010101110111101110000011010011101010010111211112112221122211221212112121222222211222121212121112221211212112111211111111111111111", "positions_angstrom": [[1.33, 3.299, 10.34], [4.909, 0.02, 15.175], [2.922, 6.45, 12.964], [1.158, 9.436, 7.117], [10.282, 9.322, 7.924], [7.36, 6.043, 12.256], [6.915, 1.229, 10.023], [3.871, 9.848, 6.432], [3.308, 0.304, 14.688], [7.702, 5.45, 6.383], [4.192, 0.057, 9.203], [3.467, 0.139, 13.068], [1.494, 6.078, 10.734], [8.61, 8.704, 13.439], [6.0, 10.091, 11.864], [2.147, 9.824, 15.145], [6.388, 6.367, 6.184], [1.28, 0.841, 11.816], [8.786, 3.986, 8.776], [4.925, 8.612, 6.262], [10.178, 4.77, 9.1], [4.45, 1.598, 8.753], [5.206, 7.167, 6.945], [9.395, 0.971, 10.717], [5.641, 7.363, 8.51], [8.546, 9.056, 5.344], [2.51, 10.245, 11.814], [4.771, 2.083, 7.24], [7.656, 3.997, 5.649], [1.173, 4.812, 9.734], [1.164, 9.407, 5.506], [3.706, 4.853, 7.84], [9.131, 0.048, 5.746], [4.806, 4.962, 9.102], [3.899, 6.18, 6.904], [8.207, 3.399, 10.162], [9.299, 10.493, 7.376], [9.742, 4.391, 13.258], [7.982, 9.307, 10.194], [6.413, 5.11, 13.193], [9.624, 7.906, 7.463], [9.438, 9.834, 10.704], [3.991, 7.025, 10.563], [8.106, 1.938, 10.892], [5.547, 9.73, 9.327], [0.422, 7.996, 5.097], [3.366, 0.193, 10.532], [6.52, 6.11, 10.806], [5.278, 6.427, 9.786], [3.931, 3.467, 7.008], [6.352, 2.299, 7.108], [4.395, 0.877, 6.197], [0.125, 0.099, 5.04], [2.744, 9.601, 5.247], [9.389, 8.186, 14.718], [1.359, 2.519, 11.785], [9.46, 7.758, 5.827], [9.618, 9.218, 12.203], [7.792, 2.586, 6.454], [8.871, 6.288, 5.607], [8.813, 5.27, 12.191], [7.534, 2.012, 12.377], [7.6, 7.559, 12.799], [8.246, 1.367, 5.464], [6.63, 10.158, 10.41], [8.867, 2.793, 7.665], [2.762, 2.926, 12.412], [2.251, 5.004, 8.538], [7.91, 5.144, 7.989], [2.641, 7.023, 11.522], [3.472, 9.816, 8.019], [10.488, 9.394, 9.537], [2.355, 2.107, 18.584], [5.145, 7.497, 17.684], [2.052, 9.08, 23.743], [8.847, 7.018, 17.97], [0.829, 5.466, 19.969], [5.584, 2.424, 14.029], [6.294, 1.997, 19.913], [7.294, 5.581, 23.746], [3.846, 9.11, 19.968], [6.136, 5.682, 19.244], [2.366, 7.329, 21.926], [10.109, 9.084, 23.693], [10.106, 5.588, 23.7], [1.234, 3.719, 18.044], [3.8, 3.921, 18.216], [6.147, 0.332, 23.314], [4.896, 3.839, 21.733], [8.738, 5.585, 22.224], [6.419, 9.174, 19.616], [5.264, 7.595, 19.692], [4.896, 0.332, 21.728], [7.622, 3.834, 21.93], [7.858, 5.314, 18.151], [7.621, 0.333, 21.93], [0.972, 2.118, 20.056], [4.852, 5.592, 23.691], [7.221, 2.2, 16.027], [7.841, 10.026, 14.063], [6.15, 3.833, 23.317], [5.128, 1.79, 16.292], [7.62, 7.333, 21.932], [5.13, 3.751, 19.706], [2.37, 0.332, 21.926], [10.149, 0.333, 21.74], [10.108, 2.083, 23.694], [7.295, 9.083, 23.746], [2.367, 3.835, 21.92], [3.484, 9.081, 22.21], [4.853, 9.084, 23.683], [5.188, 0.325, 19.542], [7.671, 2.02, 18.288], [0.904, 0.331, 23.321], [10.148, 3.835, 21.741], [6.146, 7.332, 23.318], [1.315, 0.387, 18.275], [0.904, 3.832, 23.321], [8.827, 5.446, 20.038], [0.902, 7.33, 23.324], [1.185, 7.344, 18.32], [2.051, 5.578, 23.744], [9.551, 9.083, 19.967], [2.051, 2.085, 23.737], [6.362, 3.636, 18.047], [3.728, 2.118, 20.119], [6.791, 3.928, 14.83], [3.487, 5.583, 22.212], [8.736, 9.083, 22.222], [4.854, 2.084, 23.682], [10.328, 3.767, 19.622], [7.295, 2.083, 23.741], [9.102, 0.634, 17.788], [3.726, 5.724, 20.03], [8.739, 2.083, 22.22], [10.151, 7.169, 19.525], [3.486, 2.084, 22.208], [6.299, 0.601, 17.727], [9.007, 3.695, 17.98], [10.149, 7.33, 21.74], [3.122, 6.019, 16.646], [4.938, 5.435, 17.166], [10.231, 0.433, 19.494], [4.896, 7.331, 21.73], [7.459, 8.865, 16.818], [10.504, 3.036, 12.591], [8.931, 2.043, 20.022], [2.234, 5.523, 18.564], [3.132, 1.769, 15.38], [6.294, 0.62, 13.471], [2.872, 8.961, 17.459], [0.362, 5.226, 13.978], [8.756, 3.724, 14.372], [3.958, 0.978, 17.874], [6.89, 5.544, 16.287], [1.224, 7.418, 14.758], [2.156, 8.647, 11.693], [5.074, 3.207, 11.433], [9.655, 1.328, 15.172], [4.943, 3.9, 15.845], [2.71, 4.253, 14.532]]}, "run_times": ["melt and quench of 2 cells with the learned potential PET-MAD, 64 runs (161 atoms): 2,143 to 4,355 s each on 4 vCPUs (AMD EPYC, Intel Xeon).", "r²SCAN relaxation, 127 runs (161 atoms): 105 to 1,159 s each on 16 vCPUs (AMD EPYC, Intel Xeon).", "HSE06 single point, 4 runs (161 atoms): 403 to 1,160 s each on 16 vCPUs (AMD EPYC, Intel Xeon)."]}